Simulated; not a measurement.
{"material": "amorphous Ge₄₉As₁₁Se₃₁Te₉", "family": "selector and phase-change alloys", "design": {"base": "Ge", "second": "Te", "second_percent": 9, "third": "As", "third_percent": 11, "fourth": "Se", "fourth_percent": 31}, "nominal_atomic_percent": {"As": 11.0, "Ge": 49.0, "Se": 31.0, "Te": 9.0}, "method": "A learned potential (a NEP) cooled 6 melts of about 100 atoms (starting temperature 1200 K) at 0.7 K/ps, under 0.3 GPa, and another, PET-MAD, annealed them. r²SCAN+rVV10 then relaxed each glass's atoms and volume at 0 K. The melts were cooled under a load, which was chosen to bring six trial glasses near their measured densities. So fast a quench leaves more disorder than a real glass has, and the composition may really crystallise or unmix. The cells were relaxed in r²SCAN+rVV10 at one k-point, without spin, first by VASP and then more tightly by our DFT code, which moved a cell's atoms by up to 0.12 Å. The density, the neighbours, the spectrum and HSE06's levels are our DFT code's, of the cells as it left them. The moduli, the formation energy and any dielectric constant are VASP's, of the cells as VASP had left them. A cell counts as relaxed if no force is over 0.15 eV/Å. A learned potential proposes how the ions follow a strain or a field, and directions in which it slides are pinned. That can leave one cell's modulus a fifth too high. The moduli are Voigt's averages, an upper bound. Neighbours are counted within 0.4 Å of the sum of their covalent radii but not across four-membered rings, and their means are over the atoms. The mean bond length averages each kind of bond's median. The formation energy is from the elements' crystals and molecules, whose runs had their own cutoff and k-meshes, with no correction. The electrons' responses are plain r²SCAN's. The spectrum is our DFT code's, of independent electrons on a 2×2×2 mesh, with the empty bands raised by HSE06's shift. Tauc's line is fitted where α is 100,000 to 400,000 per cm. The index is at 1550 nm, from that spectrum alone. The index leaves out the defects' absorption, below the Tauc gap or under 0.25 eV in r²SCAN. A nearly gapless cell's index can be a fifth from the others'. In plain r²SCAN the mean gap of the cells is 0.43 eV at Γ, but 0.24 eV on the spectrum's mesh, so a gap at Γ can overstate a cell's band gap.", "check_against_measurements": {"summary": "Against measurements on chalcogenide films and glasses, this method's mean error, and its root-mean-square error in a change, were: density 3% low and 4% (32 cases, and 1 with no value); Young's modulus 14% low and 20% (32 cases); index 7% high and 11% (18 cases); dielectric constant κ 4% high and 24% (8 cases, and 2 with no value); Tauc gap 22% low and 29% (27 cases). Over amorphous materials of all sorts, they were 1% high and 2% for 50 bond lengths, and 1% high and 13% for 53 coordination numbers. Between like materials the Tauc gap did no better than predicting no change. There were too few cases to judge dielectric constant κ. No formation energy or thermal conductivity was compared. The check didn't have our DFT code's relaxation, spectra and levels, so the errors with those are untested.", "properties": {"density": {"bar": "met", "least_change_taken_as_resolved": "10%"}, "Young's modulus": {"bar": "missed, with an error in a change of 20%, against a bar of 13% and 44% for predicting no change", "least_change_taken_as_resolved": "22%"}, "refractive index": {"bar": "missed, with an error in a change of 11%, against a bar of 3.5% and 22% for predicting no change", "least_change_taken_as_resolved": "13%"}, "mean bond length": {"bar": "missed, with an error in a change of 2.7% among films, against a bar of 2% and 22% for predicting no change", "least_change_taken_as_resolved": "4%"}, "mean coordination number": {"bar": "missed, with an error in a change of 13% (15% among films), against a bar of 10% and 69% for predicting no change", "least_change_taken_as_resolved": "17%"}}, "failed": {"Tauc gap, between like materials": "an error in a change of 29%, against a bar of 9% and 24% for predicting no change"}}, "density_g_per_cm3": {"mean": 4.979, "standard_error": 0.025, "cells": 6}, "youngs_modulus_gpa": null, "refractive_index": {"mean": 4.074, "standard_error": 0.1, "cells": 6}, "static_dielectric_constant": {"mean": 24.173, "standard_error": 0.503, "cells": 2}, "tauc_gap_ev": {"mean": 0.532, "standard_error": 0.061, "cells": 6}, "mean_coordination": {"mean": 3.117, "standard_error": 0.01, "cells": 6}, "mean_bond_length_angstrom": {"mean": 2.5, "standard_error": 0.003, "cells": 6}, "formation_energy_ev_per_atom": {"mean": -0.026, "standard_error": 0.002, "cells": 6}, "reuss_lower_bound_on_youngs_modulus_gpa": null, "neighbours": {"As": {"As": {"number": 0.636, "median_distance_angstrom": 2.48}, "Ge": {"number": 2.333, "median_distance_angstrom": 2.49}, "Se": {"number": 0.121, "median_distance_angstrom": 2.447}, "Te": {"number": 0.076, "median_distance_angstrom": 2.62}}, "Ge": {"As": {"number": 0.526, "median_distance_angstrom": 2.49}, "Ge": {"number": 1.379, "median_distance_angstrom": 2.523}, "Se": {"number": 1.447, "median_distance_angstrom": 2.448}, "Te": {"number": 0.403, "median_distance_angstrom": 2.663}}, "Se": {"As": {"number": 0.043, "median_distance_angstrom": 2.447}, "Ge": {"number": 2.292, "median_distance_angstrom": 2.448}}, "Te": {"As": {"number": 0.093, "median_distance_angstrom": 2.62}, "Ge": {"number": 2.185, "median_distance_angstrom": 2.663}}}, "spectrum": {"note": "Near and below the gap it includes the defect states that so fast a quench leaves. There one cell's transition can dominate, and so coarse a mesh can exaggerate it. Points that those lowest transitions dominate are left out.", "photon_energy_ev": [1.0, 1.5, 2.0, 2.5, 3.0, 3.5], "epsilon_2": [6.138, 7.539, 9.701, 11.001, 12.101, 12.969]}, "each_cells_hse06_gap_between_levels_at_gamma_ev": [0.776, 0.55, 0.599, 0.665, 0.579, 0.667], "hse06_shift_of_the_spectrum_ev": 0.297, "each_cells_refractive_index": [4.299, 3.749, 3.894, 4.077, 4.388, 4.07], "notes_on_the_results": {"why_null": "Values of youngs_modulus_gpa and reuss_lower_bound_on_youngs_modulus_gpa that aren't known to be sound are left out.", "remarks": ["Cell 2 gave no response to a field. As VASP had left it, its gap in r²SCAN is under 0.25 eV, which is too narrow for a finite field.", "Cell 4 gave no response to a field. As VASP had left it, its gap in r²SCAN is under 0.25 eV on the spectrum's finer mesh, which is too narrow for a finite field, and its response is left out.", "HSE06's highest filled and lowest empty levels at Γ may be a defect's.", "HSE06's shift is how much further apart it puts the six levels on each side of the gap, on average, than r²SCAN does.", "Tauc's line is fitted to the cells' mean r²SCAN spectrum of independent electrons, raised by HSE06's shift, where α is 100,000 to 400,000 cm⁻¹.", "The cells that have a spectrum have a mean density of 4.979 g/cm³.", "These cells' mean spectrum absorbs at the index's wavelength (α is about 50,000 cm⁻¹), so that figure is the real part."]}, "run_times": ["melt and quench on a learned NEP in LAMMPS, and an anneal on PET-MAD-S 1.6, 6 runs (96 to 102 atoms): 783 to 1,378 s each on 4 vCPUs (AMD EPYC, Intel Xeon).", "r²SCAN+rVV10 relaxation in our DFT code, 6 runs (96 to 102 atoms): 70 to 182 s each on 8 vCPUs (AMD EPYC, Intel Xeon).", "r²SCAN optical spectrum and HSE06 levels in our DFT code, 6 runs (96 to 102 atoms): 101 to 388 s each on 16 vCPUs (AMD EPYC, Intel Xeon)."]}